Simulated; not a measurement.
{"formula": "Tl2PuSe3", "space_group": "C2/m", "property": "a calculation that gave no result", "of": {"calculation": "an absorption spectrum", "settings": {"gap": "HSE06", "wavelength": 589, "thickness": 500}}, "method": {"name": "an absorption spectrum, for the crystal as relaxed in r²SCAN+rVV10", "program": "dft"}, "notes": ["The remaining notes are on the crystal's structure and ground state.", "A partly filled 5f shell has several states in r²SCAN, and a calculation can end in one that is up to 0.1 eV per atom above the lowest, with another gap and another ranking of the magnetic orders.", "r²SCAN+rVV10 can choose the wrong magnetic order, or give one to a crystal that really has none."], "caution": "The crystal's structure or ground state is in some doubt; see the notes after the results.", "structure": {"cell": {"a": 7.564, "b": 12.654, "c": 7.826, "beta": 107.29}, "sites": [["Tl", "2a", 0, 0, 0], ["Tl", "2d", 0, 0.5, 0.5], ["Tl", "4g", 0, 0.3481, 0], ["Pu", "4h", 0, 0.1694, 0.5], ["Se", "4i", 0.1963, 0, 0.7015], ["Se", "8j", 0.2381, 0.1866, 0.2795]], "relaxed_in": "r²SCAN+rVV10", "starting_structure": "a calculated one from the Alexandria database"}, "ground_state": {"method": "r²SCAN+rVV10", "program": "dft", "energy_above_hull_meV_per_atom": 15, "magnetic_order": "antiferromagnetic"}, "notes_on_the_results": {"notes": ["The electrons settled in another state when the spectrum was calculated.", "The remaining notes are on the crystal's structure and ground state.", "The ground state's moments on plutonium are the spins alone, without the orbital moments that spin–orbit coupling brings. The real moments on plutonium, and their order, may be quite different, or they may vanish.", "The ground state's band edges weren't searched for again with spin–orbit coupling, so its gap with that may be too wide.", "In r²SCAN+rVV10, a gap as narrow as this crystal's is often half the real one, or less."]}, "run_times": {"this_calculation": ["r²SCAN+rVV10 single point with independent-particle optics, stopped by an error (24 atoms, 147 k-points, 173 empty bands, spin-polarised): 14 min on 16 vCPUs (Intel Xeon).", "r²SCAN+rVV10 single point with independent-particle optics (24 atoms, 147 k-points, 1 k-point for the optics, 79 empty bands, spin-polarised): 44 min on 32 vCPUs (Intel Xeon).", "Together these used 27 vCPU-hours."]}}